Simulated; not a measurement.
{"material": "amorphous C₄₃H₂₉N₁₅Si₁₃ at 1.940 g/cm³", "family": "covalent amorphous films", "design": {"base": "C", "second": "H", "second_percent": 29, "third": "Si", "third_percent": 13, "fourth": "N", "fourth_percent": 15, "packing": 71}, "nominal_atomic_percent": {"C": 43.0, "H": 29.0, "N": 15.0, "Si": 13.0}, "method": "One cell of this glass, which learned potentials quenched from the melt and DFT then relaxed. One cell's values scatter about the glass's. Springs hindered gas molecules from forming while it was hot, and where there is Si they also hinder any O from bonding to C or H. The density is an input. So fast a quench leaves far more dangling bonds than a real film has, and the composition may really crystallise or unmix. VASP then calculated the cells in r²SCAN+rVV10 at one k-point, without spin. A learned potential proposes how the ions follow a strain or a field, and directions in which it slides are pinned. That can leave one cell's modulus a fifth too high. The moduli are Voigt's averages, an upper bound. Neighbours are counted within 0.4 Å of the sum of their covalent radii but not across four-membered rings, and their means are over the atoms other than hydrogen. The mean bond length averages each kind of bond's median, and leaves out bonds to hydrogen. The formation energy is from the elements' crystals and molecules, with no correction. The electrons' responses are plain r²SCAN's. The spectrum is of independent electrons on a finer mesh, with the empty bands raised by HSE06's shift. The index is at 633 nm, from ε∞ in a finite field, with that spectrum's dispersion.", "check_against_measurements": {"summary": "Against measurements on deposited films, at their measured densities, this method's mean error, and its root-mean-square error in a change, were: Young's modulus 15% high and 31% (9 cases, and 4 with no value); index 31% high and 76% (10 cases, and 7 with no value); dielectric constant κ 4% low and 23% (13 cases, and 1 with no value). Over amorphous materials of all sorts, they were 1% high and 2% for 50 bond lengths, and 1% high and 13% for 53 coordination numbers. The index did no better than predicting no change. No formation energy or thermal conductivity was compared.", "properties": {"Young's modulus": {"bar": "missed, with an error in a change of 31%, against a bar of 22% and 143% for predicting no change", "least_change_taken_as_resolved": "37%"}, "dielectric constant κ": {"bar": "missed, with an error in a change of 23%, against a bar of 15% and 40% for predicting no change", "least_change_taken_as_resolved": "27%"}, "mean bond length": {"bar": "missed, with an error in a change of 2.7% among films, against a bar of 2% and 22% for predicting no change", "least_change_taken_as_resolved": "4%"}, "mean coordination number": {"bar": "missed, with an error in a change of 13% (15% among films), against a bar of 10% and 69% for predicting no change", "least_change_taken_as_resolved": "17%"}}, "failed": {"refractive index": "an error in a change of 76%, against a bar of 3.5% and 18% for predicting no change"}}, "atoms_in_the_cell": {"C": 55, "H": 37, "N": 19, "Si": 17}, "density_g_per_cm3": 1.94, "youngs_modulus_gpa": 104.028, "mean_coordination": 3.308, "mean_bond_length_angstrom": 1.631, "formation_energy_ev_per_atom": -0.082, "pressure_gpa": -0.151, "bulk_modulus_gpa": 71.732, "shear_modulus_gpa": 41.337, "hse06_gap_between_levels_at_gamma_ev": 0.832, "failures": ["It gave no response to a field. Its ε∞ was very uneven or far too large, as a level in the gap can make it, and is left out."], "structure_from_the_learned_potential": {"cubic_cell_side_angstrom": 10.726, "positions_angstrom": {"C": [[8.833, 7.204, 8.572], [8.803, 1.664, 8.598], [9.299, 2.845, 1.736], [7.589, 4.313, 5.542], [0.124, 4.412, 10.015], [1.087, 4.54, 8.851], [6.823, 9.845, 10.707], [9.226, 6.523, 2.938], [3.062, 6.706, 2.785], [0.023, 3.959, 3.388], [3.084, 0.529, 1.917], [9.175, 1.889, 0.787], [8.575, 2.547, 7.514], [8.168, 6.998, 2.142], [7.442, 3.329, 7.848], [10.527, 6.806, 0.299], [7.625, 1.587, 9.484], [5.965, 4.165, 3.82], [6.204, 7.316, 10.609], [9.93, 0.766, 8.9], [10.692, 6.812, 2.786], [0.844, 7.134, 3.913], [3.002, 7.982, 4.754], [9.392, 2.795, 6.33], [10.588, 3.413, 2.156], [3.354, 0.813, 4.396], [7.464, 0.146, 0.754], [8.979, 3.701, 5.395], [7.607, 5.603, 4.728], [0.27, 7.488, 5.248], [6.601, 3.45, 4.777], [4.41, 6.529, 2.804], [1.296, 3.652, 7.887], [7.931, 8.203, 1.461], [6.312, 5.58, 3.99], [8.865, 5.47, 3.875], [7.313, 5.82, 7.431], [7.949, 1.309, 0.212], [4.126, 10.245, 2.313], [3.185, 1.87, 5.181], [10.279, 5.823, 10.103], [6.903, 8.51, 0.507], [9.593, 4.344, 4.24], [2.23, 7.302, 3.775], [5.311, 4.0, 1.466], [0.521, 6.636, 1.533], [4.024, 0.796, 3.084], [6.769, 2.821, 9.078], [1.308, 7.573, 6.416], [9.487, 6.087, 8.956], [7.703, 7.073, 7.618], [2.684, 7.861, 6.05], [7.278, 4.547, 7.054], [5.022, 3.795, 2.761], [5.504, 6.634, 3.743]], "H": [[6.489, 2.391, 4.969], [3.79, 9.325, 2.767], [7.338, 6.306, 2.137], [10.485, 9.826, 1.547], [10.293, 6.691, 5.525], [2.924, 10.595, 4.722], [8.304, 8.717, 9.835], [4.973, 10.144, 1.65], [9.268, 5.229, 8.337], [6.342, 4.269, 1.232], [4.583, 5.793, 6.034], [0.845, 2.674, 7.925], [4.782, 6.073, 1.896], [6.704, 7.109, 9.647], [7.723, 6.506, 5.315], [8.628, 8.997, 1.683], [0.55, 10.16, 3.838], [3.588, 2.845, 4.944], [9.835, 0.22, 3.939], [1.613, 5.491, 8.814], [1.965, 3.84, 7.062], [6.466, 6.424, 0.454], [4.817, 1.507, 2.912], [10.338, 2.283, 6.213], [4.01, 3.518, 3.038], [3.985, 8.328, 4.487], [1.192, 6.741, 7.111], [8.405, 3.207, 2.242], [2.659, 1.773, 6.118], [7.731, 10.671, 1.785], [1.017, 4.284, 3.687], [7.726, 8.671, 4.416], [6.756, 3.582, 9.871], [0.047, 0.958, 8.232], [5.753, 7.582, 4.206], [2.089, 0.28, 2.289], [10.036, 3.752, 9.691]], "N": [[10.283, 9.608, 6.876], [5.46, 8.63, 6.373], [3.952, 2.379, 10.229], [4.381, 3.261, 7.568], [9.113, 8.493, 9.223], [7.542, 9.969, 7.739], [3.077, 10.349, 10.034], [1.285, 1.832, 0.138], [2.486, 4.497, 0.846], [2.994, 7.349, 0.146], [3.964, 8.248, 8.759], [4.401, 6.073, 6.996], [2.433, 10.233, 7.311], [8.152, 8.814, 5.327], [10.605, 9.939, 0.539], [5.092, 0.55, 8.392], [1.057, 8.624, 9.145], [10.276, 10.033, 3.962], [4.422, 5.277, 9.659]], "Si": [[2.264, 6.219, 1.256], [2.604, 8.692, 9.875], [10.54, 0.896, 10.704], [6.605, 10.683, 8.997], [4.936, 2.254, 8.76], [1.152, 9.161, 7.461], [3.996, 4.001, 0.161], [10.541, 8.502, 10.307], [9.859, 9.019, 5.291], [1.032, 3.51, 0.679], [4.46, 7.022, 10.016], [2.897, 1.119, 0.178], [7.052, 8.657, 6.682], [3.664, 10.331, 8.389], [9.199, 9.964, 8.098], [4.402, 4.794, 8.029], [4.22, 7.812, 7.055]]}}, "structure_relaxed_by_dft": {"cubic_cell_side_angstrom": 10.726, "positions_angstrom": {"C": [[8.902, 7.233, 8.47], [8.776, 1.667, 8.598], [9.288, 2.86, 1.736], [7.617, 4.326, 5.582], [0.169, 4.42, 9.964], [1.16, 4.502, 8.827], [6.816, 9.832, 10.698], [9.217, 6.514, 2.948], [3.051, 6.724, 2.773], [0.024, 3.944, 3.395], [3.089, 0.526, 1.933], [9.162, 1.916, 0.774], [8.542, 2.527, 7.503], [8.154, 6.984, 2.141], [7.432, 3.346, 7.878], [10.507, 6.806, 0.267], [7.615, 1.585, 9.498], [5.953, 4.193, 3.884], [6.225, 7.314, 10.585], [9.919, 0.793, 8.871], [10.677, 6.783, 2.781], [0.833, 7.091, 3.911], [2.995, 7.939, 4.775], [9.359, 2.744, 6.314], [10.588, 3.402, 2.16], [3.385, 0.808, 4.42], [7.47, 0.138, 0.756], [8.983, 3.694, 5.406], [7.625, 5.618, 4.759], [0.242, 7.462, 5.256], [6.583, 3.474, 4.842], [4.403, 6.557, 2.787], [1.3, 3.636, 7.828], [7.953, 8.185, 1.446], [6.311, 5.607, 4.031], [8.866, 5.459, 3.884], [7.277, 5.819, 7.486], [7.937, 1.305, 0.228], [4.157, 10.257, 2.335], [3.237, 1.856, 5.227], [10.345, 5.848, 10.013], [6.932, 8.497, 0.483], [9.589, 4.329, 4.243], [2.212, 7.272, 3.79], [5.32, 4.019, 1.509], [0.479, 6.607, 1.502], [4.034, 0.812, 3.096], [6.772, 2.816, 9.114], [1.28, 7.552, 6.436], [9.613, 6.134, 8.83], [7.682, 7.073, 7.646], [2.666, 7.828, 6.067], [7.281, 4.542, 7.072], [5.015, 3.839, 2.807], [5.513, 6.662, 3.73]], "H": [[6.445, 2.418, 5.053], [3.828, 9.343, 2.811], [7.319, 6.296, 2.108], [10.464, 9.864, 1.545], [10.258, 6.667, 5.529], [2.965, 10.579, 4.743], [8.267, 8.728, 9.763], [4.996, 10.146, 1.659], [9.437, 5.27, 8.195], [6.353, 4.297, 1.277], [4.55, 5.779, 6.051], [0.742, 2.712, 7.816], [4.785, 6.161, 1.848], [6.676, 7.136, 9.591], [7.761, 6.522, 5.343], [8.646, 8.98, 1.691], [0.498, 10.15, 3.8], [3.656, 2.834, 5.018], [9.773, 0.197, 3.923], [1.753, 5.419, 8.828], [1.991, 3.794, 7.01], [6.512, 6.402, 0.393], [4.812, 1.545, 2.918], [10.282, 2.185, 6.196], [3.99, 3.589, 3.081], [3.977, 8.294, 4.504], [1.171, 6.718, 7.139], [8.39, 3.236, 2.234], [2.728, 1.735, 6.173], [7.72, 10.649, 1.793], [1.019, 4.27, 3.707], [7.718, 8.588, 4.443], [6.747, 3.548, 9.931], [0.028, 0.984, 8.188], [5.791, 7.64, 4.122], [2.093, 0.26, 2.3], [10.072, 3.764, 9.644]], "N": [[10.288, 9.626, 6.85], [5.424, 8.656, 6.387], [3.963, 2.378, 10.253], [4.393, 3.267, 7.585], [9.108, 8.513, 9.182], [7.538, 9.993, 7.726], [3.067, 10.354, 10.04], [1.293, 1.845, 0.13], [2.489, 4.491, 0.861], [2.977, 7.334, 0.131], [3.965, 8.251, 8.771], [4.4, 6.07, 7.019], [2.425, 10.234, 7.322], [8.13, 8.795, 5.35], [10.582, 9.973, 0.533], [5.089, 0.554, 8.411], [1.041, 8.645, 9.157], [10.223, 10.011, 3.934], [4.434, 5.278, 9.692]], "Si": [[2.233, 6.214, 1.247], [2.589, 8.693, 9.878], [10.549, 0.922, 10.688], [6.596, 10.676, 9.006], [4.934, 2.255, 8.781], [1.143, 9.155, 7.458], [4.01, 3.997, 0.193], [10.508, 8.522, 10.307], [9.846, 8.996, 5.283], [1.027, 3.522, 0.675], [4.467, 7.03, 10.035], [2.901, 1.116, 0.194], [7.016, 8.679, 6.691], [3.658, 10.339, 8.395], [9.203, 9.969, 8.066], [4.403, 4.795, 8.062], [4.195, 7.81, 7.062]]}}, "run_times": ["melt and quenches on learned NEPs in LAMMPS, and an anneal on PET-MAD-S 1.6, 6 runs (123 to 128 atoms): 8,008 to 8,447 s each on 4 vCPUs (AMD EPYC).", "r²SCAN+rVV10 relaxation in VASP, 6 runs (123 to 128 atoms): 429 to 1,356 s each on 16 vCPUs (AMD EPYC).", "r²SCAN response to a field in VASP, 3 runs (126 to 128 atoms): 1,359 to 2,765 s each on 16 vCPUs (AMD EPYC).", "a step, with no result, 2 runs: 4,764 to 7,364 s each on 16 vCPUs (AMD EPYC, Intel Xeon).", "r²SCAN+rVV10 elastic constants in VASP, 6 runs (123 to 128 atoms): 654 to 1,359 s each on 16 vCPUs (AMD EPYC, Intel Xeon).", "HSE06 levels in VASP, 4 runs (126 to 128 atoms): 104 to 669 s each on 16 vCPUs (AMD EPYC).", "r²SCAN optical spectrum in VASP, 4 runs (126 to 128 atoms): 292 to 794 s each on 16 vCPUs (AMD EPYC, Intel Xeon).", "r²SCAN+rVV10 force constants in VASP (128 atoms): 816 s on 16 vCPUs (AMD EPYC).", "r²SCAN response to a field in VASP, with no result: 51 s on 16 vCPUs (AMD EPYC)."]}